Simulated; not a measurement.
{"formula": "Pb3Se2S", "space_group": "Immm", "property": "band gap", "method": {"name": "HSE06, without phonons or spin–orbit coupling, but for the values that name the coupling", "program": "dft", "known_error": "In our tests on 56 compounds of Tl, Pb or Bi, HSE06 without spin–orbit coupling missed the measured gap by 0.5 eV on average, and was usually too wide."}, "notes": ["The change that spin–orbit coupling makes to the gap is from HSE06 made self-consistent with it.", "The gap with the coupling is the one to compare with measurement.", "In our tests on 16 gaps under 4 eV, HSE06 with the coupling was 0.2 eV narrower than measured on average, and it can be 1 eV narrower in an ionic crystal.", "Coordinates of k are in the reciprocal axes of the conventional cell."], "caution": "Some of these results are doubtful; see the notes after them.", "structure": {"cell": {"a": 4.293, "b": 6.08, "c": 12.887}, "sites": [["Pb", "2a", 0, 0, 0], ["Pb", "4i", 0, 0, 0.3395], ["Se", "4j", 0.5, 0, 0.1686], ["S", "2d", 0.5, 0, 0.5]], "relaxed_in": "r²SCAN+rVV10", "starting_structure": "a calculated one from the Alexandria database"}, "values": {"band_gap_eV": 0.73, "gap_type": "direct", "valence_top_at": "zone-boundary point k = (0.5, 0.5, 0)", "conduction_bottom_at": "zone-boundary point k = (0.5, 0.5, 0)", "least_direct_gap_eV": 0.73, "band_gap_with_spin_orbit_eV": 0.19, "least_direct_gap_with_spin_orbit_eV": 0.19}, "ground_state": {"method": "r²SCAN+rVV10", "program": "dft", "energy_above_hull_meV_per_atom": 6, "band_gap_eV": 0.56, "band_gap_with_spin_orbit_eV": 0.0, "magnetic_order": "none"}, "notes_on_the_results": {"notes": ["The conduction bands are as low at the zone-boundary point k = (0, 0.5, 0.5), to within 0.01 eV.", "In so narrow a gap the coupling may have inverted the bands, which this calculation doesn't check."]}, "run_times": {"this_property": ["HSE06 single point with band energies, 2 runs (6 atoms): 13 s (72 k-points, bands at 4 k-points) and 33 s (135 k-points, bands at 6 k-points) on 16 vCPUs (Intel Xeon).", "HSE06+SOC single point (6 atoms, 72 k-points): 2.5 min on 16 vCPUs (Intel Xeon).", "HSE06+SOC single point with band energies, 2 runs (6 atoms, 72 k-points, bands at 5 k-points): 3.1 min each on 16 vCPUs (Intel Xeon).", "Together these used 2.5 vCPU-hours."]}}